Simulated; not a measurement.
{"formula": "PtO(PO4)", "space_group": "C2/c", "property": "orbital make-up of the electronic states", "method": {"name": "r²SCAN, with Löwdin's projections of the states", "program": "our DFT code", "known_error": "In our tests on 61 crystals, our DFT code and VASP agreed within 0.05 eV on a centre and 1 point on a share nine times in ten, but another choice of orbitals often changes a share by 10 to 60% of itself, and typically moves a centre by 0.1 eV, or by 0.3 for an early metal's d and 0.7 for a metal's p."}, "notes": ["Our DFT code projects the states on free atoms' orbitals, made orthogonal by Löwdin's method, and our own script averages over energy, so counts and shares are approximate.", "A shell's centre is the mean energy of the middle 80% of its filled states, over all its element's atoms, and its marks are the means around their 10% and 90% points. Its count includes its share of the bonds, so a formally empty shell has one too.", "What a shell has below the lowest energy that is counted, as in the 2s bands of N, O and F, is left out, so its count can be short.", "Energies are from the Fermi level, and states are counted down to −12 eV. A shell may have gaps between its marks, so its centre is a mean and needn't be a level. Weight in a distant band can pull a mark far out, and the centre too.", "Densities of states are of both spins, and are converged to about 5%, except beside narrow peaks and in dips. Those at the Fermi level are averaged over about 0.1 eV, so beside a steep edge they take in its tail.", "The rest of the states lies in shells that aren't named, such as most elements' outer s, or in no orbital, as between the atoms. Most metals' empty p shells aren't projected on, so their neighbours' counts and shares take in part of that weight.", "These states are calculated without spin–orbit coupling, which would split Pt 5d."], "structure": {"cell": {"a": 7.186, "b": 7.204, "c": 7.126, "beta": 119.67}, "sites": [["Pt", "4a", 0, 0, 0], ["P", "4e", 0, 0.3814, 0.25], ["O", "4e", 0, 0.9014, 0.25], ["O", "8f", 0.0173, 0.2665, 0.439], ["O", "8f", 0.1871, 0.479, 0.8341]], "relaxed_in": "r²SCAN", "starting_structure": "a calculated one from the Alexandria database"}, "values": {"filled_shells": {"Pt 5d": {"electrons_per_atom": 7.3, "centre_eV": -4.51, "lower_mark_eV": -8.1, "upper_mark_eV": -0.6}, "P 3p": {"electrons_per_atom": 1.1, "centre_eV": -5.79, "lower_mark_eV": -8.2, "upper_mark_eV": -2.5}, "O 2p": {"electrons_per_atom": 4.9, "centre_eV": -3.55, "lower_mark_eV": -7.7, "upper_mark_eV": -0.8}}, "states_at_the_fermi_level_per_eV_per_atom": 0.22, "mean_states_per_eV_per_atom_in_ranges_from_the_fermi_level": {"−1.5 to 0 eV": 0.69, "−0.3 to 0 eV": 0.63, "0 to 0.3 eV": 0.15, "0 to 1.5 eV": 0.096}, "shares_at_the_fermi_level_percent": {"O 2p": 66, "Pt 5d": 31, "the rest": 2}, "states_at_the_fermi_level_per_eV_per_atom_of_its_element": {"Pt 5d": 0.48, "P 3p": 0.005, "O 2p": 0.2}}, "ground_state": {"method": "r²SCAN", "program": "our DFT code", "energy_above_hull_meV_per_atom": 108, "magnetic_order": "none"}, "notes_on_the_results": {"notes": ["Within 1.5 eV of the Fermi level the density of states, per eV and atom and averaged over about 0.1 eV, is highest (0.84) at −1.40 eV. Unaveraged, it is under 0.002, as in a gap or a very light band, from about +0.83 to +1.68 eV.", "The remaining notes are on the crystal's structure and ground state.", "Spin–orbit coupling takes the ground state's density of states at the Fermi level from 0.22 to 0.12 per eV per atom."]}, "run_times": {"this_property": ["Our DFT code, r²SCAN single point with density of states (14 atoms, 384 k-points, 2,156-point k-mesh for the density of states): 33 s on 16 vCPUs (AMD EPYC)."]}}